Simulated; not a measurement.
{"formula": "C12H16OSi", "space_group": "P2_1", "property": "orbital make-up of the electronic states", "method": {"name": "r²SCAN+rVV10, with Löwdin's projections of the states", "program": "our DFT code", "known_error": "In our tests on 61 crystals, our DFT code and VASP agreed within 0.05 eV on a centre and 1 point on a share nine times in ten, but another choice of orbitals often changes a share by 10 to 60% of itself, and typically moves a centre by 0.1 eV, or by 0.3 for an early metal's d and 0.7 for a metal's p."}, "notes": ["Our DFT code projects the states on free atoms' orbitals, made orthogonal by Löwdin's method, and our own script averages over energy, so counts and shares are approximate.", "A shell's centre is the mean energy of the middle 80% of its filled states, over all its element's atoms, and its marks are the means around their 10% and 90% points. Its count includes its share of the bonds, so a formally empty shell has one too.", "What a shell has below the lowest energy that is counted, as in the 2s bands of N, O and F, is left out, so its count can be short.", "Energies are from the valence-band top, and states are counted down to −12 eV. A shell may have gaps between its marks, so its centre is a mean and needn't be a level. Weight in a distant band can pull a mark far out, and the centre too.", "The shares of the highest filled and the lowest empty state are means over any states that are degenerate with them. Those within 0.3 eV can differ, since a flatter band nearby can outweigh that state.", "The rest of the states lies in shells that aren't named, such as most elements' outer s, or in no orbital, as between the atoms.", "The remaining notes are on the crystal's structure and ground state.", "In a crystal of molecules, the gap in r²SCAN+rVV10 was typically 35 to 45% narrower than by G₀W₀ in our tests."], "values": {"filled_shells": {"H 1s": {"electrons_per_atom": 0.6, "centre_eV": -5.06, "lower_mark_eV": -8.1, "upper_mark_eV": -3.0}, "Si 3p": {"electrons_per_atom": 1.5, "centre_eV": -2.99, "lower_mark_eV": -6.1, "upper_mark_eV": -1.6}, "C 2p": {"electrons_per_atom": 3.0, "centre_eV": -4.55, "lower_mark_eV": -8.1, "upper_mark_eV": -1.3}, "O 2p": {"electrons_per_atom": 4.6, "centre_eV": -4.12, "lower_mark_eV": -7.5, "upper_mark_eV": -0.6}}, "shares_within_0.3_eV_of_the_valence_band_top_percent": {"C 2p": 75, "O 2p": 21, "H 1s": 2, "the rest": 2}, "shares_within_0.3_eV_of_the_conduction_band_bottom_percent": {"C 2p": 84, "O 2p": 8, "H 1s": 1, "the rest": 7}, "shares_of_the_highest_filled_state_percent": {"C 2p": 74, "O 2p": 22, "H 1s": 2, "the rest": 2}, "shares_of_the_lowest_empty_state_percent": {"C 2p": 83, "O 2p": 7, "H 1s": 1, "the rest": 8}}, "structure": {"cell": {"a": 5.914, "b": 7.327, "c": 12.732, "beta": 101.99}, "sites": [["H", "2a", -0.0026, 0, 0.12], ["H", "2a", -0.0069, 0.4492, 0.6976], ["H", "2a", -0.021, 0.7503, 0.6471], ["H", "2a", 0.0012, 0.8832, 0.5338], ["H", "2a", 0.1129, 0.6588, 0.5458], ["H", "2a", 0.1877, 0.3333, 0.0291], ["H", "2a", 0.1744, 0.226, 0.6159], ["H", "2a", 0.2774, 0.2359, 0.2182], ["H", "2a", 0.3157, 0.5465, 0.402], ["H", "2a", 0.3557, 0.0343, 0.0238], ["H", "2a", 0.2966, 0.6802, 0.2223], ["H", "2a", 0.2883, 0.7233, 0.0197], ["H", "2a", 0.4333, 0.3755, 0.4954], ["H", "2a", 0.4212, 0.071, 0.3105], ["H", "2a", 0.4092, 0.0763, 0.5127], ["H", "2a", 0.4636, 0.6303, 0.8013], ["Si", "2a", 0.3777, 0.8692, 0.6622], ["C", "2a", 0.0937, 0.3776, 0.8638], ["C", "2a", 0.0888, 0.3467, 0.7505], ["C", "2a", 0.0897, 0.7821, 0.5908], ["C", "2a", 0.1994, 0.2818, 0.9505], ["C", "2a", 0.1917, 0.2159, 0.7024], ["C", "2a", 0.2341, -0.0019, 0.8516], ["C", "2a", 0.3428, 0.1106, 0.9492], ["C", "2a", 0.3392, 0.0604, 0.7584], ["C", "2a", 0.4349, 0.6421, 0.1826], ["C", "2a", 0.4468, 0.185, 0.2588], ["C", "2a", 0.4756, 0.4767, 0.4395], ["C", "2a", 0.4305, 0.6656, 0.0778], ["O", "2a", 0.0885, 0.8809, 0.8489]], "relaxed_in": "r²SCAN+rVV10", "starting_structure": "a measured one from the Crystallography Open Database"}, "ground_state": {"method": "r²SCAN+rVV10", "program": "our DFT code", "energy_above_hull_meV_per_atom": 248, "magnetic_order": "none"}, "notes_on_the_results": {"notes": ["The remaining notes are on the crystal's structure and ground state.", "Its volume ends 7% smaller than in the measured structure from which it began. The calculation leaves out thermal and zero-point expansion."]}, "run_times": {"this_property": ["Our DFT code, r²SCAN+rVV10 single point with density of states (60 atoms, 60 k-points, 400-point k-mesh for the density of states): 2.8 min on 16 vCPUs (AMD EPYC)."]}}